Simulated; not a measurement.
{"formula": "NaYSe2", "space_group": "R-3m", "property": "electric field gradients and quadrupole couplings", "method": {"name": "r²SCAN+rVV10", "program": "dft", "known_error": "In our tests on 74 crystals, 83 quadrupole couplings of various elements lay typically 10% from the measured ones, and within 25% four times in five, though small ones can be far off."}, "notes": ["The gradients are for atoms at rest. Vzz is the tensor's principal value of largest size. A coupling is the size of eQVzz/h, for the isotope's tabulated quadrupole moment Q (Stone, IAEA, INDC(NDS)-0833, 2021).", "The remaining notes are on the crystal's structure and ground state.", "The gap in r²SCAN+rVV10 is typically 20 to 30% too narrow, by our tests."], "structure": {"cell": {"a": 4.114, "c": 20.597}, "sites": [["Na", "3a", 0, 0, 0], ["Y", "3b", 0, 0, 0.5], ["Se", "6c", 0, 0, 0.2444]], "relaxed_in": "r²SCAN+rVV10", "starting_structure": "a calculated one from the Materials Project"}, "values": {"sites": {"Na": {"Vzz_1e21_V_per_m2": -0.087, "asymmetry": 0.0, "Vzz_axis": "along c", "isotope": "23Na", "quadrupole_coupling_size_MHz": 0.22, "highest_NQR_line_MHz": 0.11}, "Y": {"Vzz_1e21_V_per_m2": 0.68, "asymmetry": 0.0}, "Se": {"Vzz_1e21_V_per_m2": -0.052, "asymmetry": 0.0}}}, "ground_state": {"method": "r²SCAN+rVV10", "program": "dft", "energy_above_hull_meV_per_atom": 0, "magnetic_order": "none"}, "run_times": {"this_property": ["r²SCAN+rVV10 single point with electric field gradients (4 atoms, 400 k-points): 7 s on 4 vCPUs (AMD EPYC)."]}}